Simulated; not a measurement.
{"film": "amorphous In–Ga–Zn oxide (In:Ga:Zn = 1:3:2)", "defect": "an oxygen vacancy", "method": "Plane-wave PAW DFT in VASP 6.6.1, with the potentials In_d, Ga_d_GW, Zn, O and H, at 450 eV, in a periodic amorphous cell of about 72 metal atoms, made self-consistent at the one k-point (¼, ¼, ¼). Each run begins with a rough one in PBEsol, which in a charged cell gives a BRMIX warning, as it starts from neutral atoms. Every run is a single point at a structure that r²SCAN relaxed in our DFT code, in a cell that a learned potential had quenched. A defect's structure is a minimum from a search about one site. It needn't be the lowest there, nor its charge the stable one. The cell has one defect for about 100 O, and a uniform background cancels any charge. Its O are matched to the perfect film's by the least movement, which also names any vacant site, and a distance from the defect is from the nearest of that site and its H. r²SCAN and LAK are meta-GGAs, and HSE06 is a screened hybrid. A hyperfine coupling, as ESR or ENDOR sees it, is between the cell's one unpaired electron and a nucleus, with the atoms at rest, scalar relativity and no spin–orbit coupling. It has an isotropic (Fermi contact) part and a dipolar one, and its principal values include both. The core's polarisation is included for O, and left out for the metals. The nuclear g-factors are 5.586 for ¹H, −0.758 for ¹⁷O, 1.231 for ¹¹⁵In, 1.344 for ⁶⁹Ga and 0.350 for ⁶⁷Zn, from PySCF's table. An atom's spin is that within its own sphere, so the atoms' spins add up to less than one, and H's small sphere holds only about 37% of a neutral H atom's. The spread is the share of the atoms over which the spin lies, by the participation ratio of their spins' sizes. The pattern's standard deviation is that in field of all the ESR lines together, resolved splittings included, from the couplings of all the cell's In, Ga and H, taken as those isotopes, over all directions, at a g of 2 and in a much greater field. It isn't one line's width, and where one nucleus gives most of it, ESR may see separate lines. In, Ga and Zn count as bonded to O within 2.65, 2.35 and 2.5 Å, and to H within 2.45, 2.2 and 2.25, and H to O within 1.3.", "film's_making": "The film is modelled by 8 cubic, periodic and stoichiometric cells of 168 atoms, with no surface and no hydrogen of their own. A learned potential cooled each from a melt, at 10 K/ps from 1,900 to 700 K, at no pressure. r²SCAN relaxed the cells to zero pressure, though a cube keeps a shear stress of about 1 GPa, and aged them: it put a vacancy (neutral, and +2) or a proton at each O, or a hydride beside each metal atom, relaxed, undid that and relaxed again, and kept any form that was over 0.04 eV lower with no O–O or metal–metal bond. A wider search can still find lower ones. A sputtered or ALD film isn't made so, and its structure may differ.", "known_errors": "Such a form is almost never the stable one, and many sites have none. Of about 2,100, 99% lay over the mean of the two neighbouring charges in HSE06, and a neutral H atom by 1.7 to 3.2 eV. In eight small radicals in r²SCAN, each element's largest principal values were on average within 3% of those of PySCF with all electrons. In another, whose spin lies in a p orbital of O, r²SCAN's isotropic part there was 50% too large, and HSE06's 4%. At a Zn with spin in its d shell, the core's term that is left out can exceed the isotropic coupling. In six defects' cells in r²SCAN, four k-points moved the largest isotropic coupling by at most 3%, though in three the gap closed, so a larger cell, which wasn't tried, might not hold the electron so. LAK's and HSE06's values are at r²SCAN's structure, and would differ at their own. No second code has repeated a film.", "lab_check": "Against the largest principal values at ten nuclei, of interstitial Zn in ZnSe, H in CaF₂, muonium in MgO and the radicals ZnH, GaO and InO, HSE06's median miss was 5%, with eight within 30%, which passes our bars of 15% and three quarters. r²SCAN's was 5%, and LAK's 6%. But the only Ga and In among them, in GaO and InO, were 46 and 68% too small in HSE06, 30 and 44% in r²SCAN, and 10 and 12% in LAK. We found no measured coupling of a vacancy, or in a film.", "series": "Hyperfine couplings: oxygen vacancies in amorphous In–Ga–Zn oxide (In:Ga:Zn = 1:3:2)", "cell": {"name": "cell 8, site 108", "atoms_with_no_defect": "In12 Ga36 Zn24 O96", "side_Å": 12.84, "film's_density_g/cm³": 5.48}, "charge": "+1", "metals_about_the_vacant_site_in_the_perfect_film": "GaZn3", "atoms_within_4_Å_of_the_defect_or_described_below,_by_their_numbers_in_this_cell,_xyz_in_Å": "the vacant site: 0.00 0.00 0.00; Zn 60: -1.00 0.43 -0.82; Ga 28: 0.91 0.46 1.21; O 121: 0.68 -1.34 1.70; O 155: 2.25 -1.46 -0.43; O 160: -1.92 -1.27 -1.57; O 131: 2.37 1.43 0.47; O 99: -0.45 0.78 -2.68; O 149: -2.36 1.80 -0.40; O 104: 0.64 1.26 2.80; Zn 59: -0.46 -2.42 -1.98; Ga 34: 1.38 -2.77 0.62; O 72: -0.04 -3.49 -0.33; Ga 19: -0.44 -1.88 3.05; O 151: -2.10 -1.09 2.73; Ga 17: 1.91 3.13 -0.30; Zn 61: 3.54 0.84 -1.19; O 117: 0.22 3.83 -0.05; O 154: 1.09 -2.09 -3.08; Ga 31: -3.53 1.93 -1.86; In 2: 4.13 -1.74 0.58", "electrons": "one more than O²⁻, OH⁻, H⁻ and H₂ need", "spin's_spread": {"r²SCAN": 0.044, "LAK": 0.045, "HSE06": 0.039}, "atom_with_the_most_spin_in_its_sphere": {"r²SCAN": "Ga 28", "LAK": "Zn 60", "HSE06": "Ga 28"}, "nuclei,_which_are_any_H_and_the_atoms_with_the_most_spin_or_contact_density": [{"nucleus": "⁶⁹Ga of atom 28", "neighbours": "O at 1.80, 1.87 and 1.90 Å; nearest metal Zn at 2.79 Å", "from_the_defect_Å": 1.58, "in_the_perfect_film": "O at 1.89, 1.91, 1.94, 1.96 and 2.08 Å; nearest metal Ga at 2.79 Å", "moved_from_there_Å": 0.78, "spin_in_s,_p_and_d": {"r²SCAN": "0.050 0.082 0.016", "LAK": "0.050 0.079 0.015", "HSE06": "0.055 0.089 0.017"}, "isotropic_coupling_MHz": {"r²SCAN": 933, "LAK": 931, "HSE06": 1013}, "principal_values_MHz": {"r²SCAN": [873, 876, 1050], "LAK": [868, 872, 1054], "HSE06": [950, 954, 1137]}}, {"nucleus": "⁶⁷Zn of atom 60", "neighbours": "O at 1.97, 1.97 and 2.07 Å; nearest metal Ga at 2.79 Å", "from_the_defect_Å": 1.37, "in_the_perfect_film": "O at 1.99, 2.00, 2.04 and 2.14 Å; nearest metal Zn at 2.76 Å", "moved_from_there_Å": 1.7, "spin_in_s,_p_and_d": {"r²SCAN": "0.075 0.065 0.005", "LAK": "0.077 0.067 0.003", "HSE06": "0.078 0.066 0.005"}, "isotropic_coupling_MHz": {"r²SCAN": 337, "LAK": 330, "HSE06": 340}, "principal_values_MHz": {"r²SCAN": [324, 326, 360], "LAK": [317, 319, 355], "HSE06": [328, 329, 364]}}, {"nucleus": "¹⁷O of atom 121", "neighbours_(and_how_many_O_each_metal_has)": "Ga at 1.84 Å (4 O), Ga at 1.87 Å (3 O), Ga at 1.93 Å (5 O)", "from_the_defect_Å": 2.26, "in_the_perfect_film": "Ga at 1.83 Å (4 O), Ga at 1.85 Å (5 O), Ga at 1.96 Å (5 O)", "moved_from_there_Å": 0.69, "spin_in_s,_p_and_d": {"r²SCAN": "0.005 0.060 0.000", "LAK": "0.005 0.063 0.000", "HSE06": "0.006 0.057 0.000"}, "isotropic_coupling_MHz": {"r²SCAN": -45.5, "LAK": -48.4, "HSE06": -45.7}, "principal_values_MHz": {"r²SCAN": [-33.2, -33.5, -69.9], "LAK": [-36.4, -36.5, -72.4], "HSE06": [-33.8, -34.0, -69.5]}}, {"nucleus": "¹⁷O of atom 131", "neighbours_(and_how_many_O_each_metal_has)": "Ga at 1.90 Å (3 O), Ga at 1.93 Å (4 O), Zn at 2.11 Å (4 O), Ga at 2.21 Å (5 O)", "from_the_defect_Å": 2.8, "in_the_perfect_film": "Ga at 1.90 Å (4 O), Ga at 1.91 Å (5 O), Ga at 2.02 Å (5 O), Zn at 2.15 Å (5 O)", "moved_from_there_Å": 0.25, "spin_in_s,_p_and_d": {"r²SCAN": "0.004 0.048 0.000", "LAK": "0.004 0.051 0.000", "HSE06": "0.004 0.048 0.000"}, "isotropic_coupling_MHz": {"r²SCAN": -36.1, "LAK": -38.0, "HSE06": -36.7}, "principal_values_MHz": {"r²SCAN": [-26.2, -26.4, -55.6], "LAK": [-28.2, -28.5, -57.2], "HSE06": [-26.8, -26.9, -56.3]}}, {"nucleus": "⁶⁹Ga of atom 31", "neighbours": "O at 1.81, 1.83, 1.88 and 1.91 Å; nearest metal Zn at 2.85 Å", "from_the_defect_Å": 4.44, "in_the_perfect_film": "O at 1.83, 1.85, 1.85 and 1.89 Å; nearest metal Zn at 3.06 Å", "moved_from_there_Å": 0.11, "spin_in_s,_p_and_d": {"r²SCAN": "0.001 0.001 0.001", "LAK": "0.001 0.001 0.001", "HSE06": "0.001 0.001 0.001"}, "isotropic_coupling_MHz": {"r²SCAN": 26.6, "LAK": 24.2, "HSE06": 20.9}, "principal_values_MHz": {"r²SCAN": [24.8, 25.4, 29.4], "LAK": [22.4, 22.9, 27.4], "HSE06": [19.3, 19.8, 23.5]}}, {"nucleus": "¹¹⁵In of atom 2", "neighbours": "O at 2.10, 2.12, 2.14, 2.16, 2.20 and 2.48 Å; nearest metal Ga at 2.93 Å", "from_the_defect_Å": 4.51, "in_the_perfect_film": "O at 2.10, 2.11, 2.13, 2.19, 2.23 and 2.38 Å; nearest metal Ga at 2.94 Å", "moved_from_there_Å": 0.27, "spin_in_s,_p_and_d": {"r²SCAN": "0.001 0.000 0.000", "LAK": "0.001 0.000 0.000", "HSE06": "0.001 0.000 0.000"}, "isotropic_coupling_MHz": {"r²SCAN": 19.2, "LAK": 16.4, "HSE06": 14.5}, "principal_values_MHz": {"r²SCAN": [18.7, 18.8, 20.1], "LAK": [15.9, 16.0, 17.4], "HSE06": [14.0, 14.2, 15.4]}}], "ESR_pattern's_standard_deviation_mT": {"whole": {"r²SCAN": 37.5, "LAK": 37.4, "HSE06": 40.7}, "without_the_nucleus_that_adds_most": {"r²SCAN": 2.8, "LAK": 2.5, "HSE06": 2.1}}, "run_times": ["r²SCAN single point with spin, and hyperfine couplings, in VASP (167 atoms): 1,323 s on 16 vCPUs (Intel Xeon).", "LAK single point with spin, and hyperfine couplings, in VASP (167 atoms): 1,740 s on 16 vCPUs (AMD EPYC).", "HSE06 single point with spin, and hyperfine couplings, in VASP (167 atoms): 2,467 s on 32 vCPUs (Intel Xeon)."]}